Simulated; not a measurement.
{"formula": "MgAl2Si6O16", "space_group": "P1", "property": "relaxed structure and formation energy", "method": {"name": "r²SCAN", "program": "dft", "known_error": "On oxides and halides in our tests, it missed measured formation enthalpies by 0.07 eV per atom and volumes by 1% on average. Its competing phases and elements may have used any of our builds. Put on one zero, their energies agreed within 0.13 meV per atom in nine of ten, but about one magnetic run in fifty ended in another state."}, "notes": ["The hull is built from a list of measured and predicted phases of these elements, in the same method. Most of those were relaxed by a learned potential and then loosely by DFT, which in a few left the potential's cell as it was.", "A label such as Al1 counts that element's sites, in the structure's order.", "The formation energy is relative to hcp Mg, fcc Al, diamond Si and O₂ molecules.", "The gap in r²SCAN is typically 20 to 30% too narrow, by our tests."], "structure": {"cell": {"a": 5.103, "b": 8.197, "c": 8.265, "alpha": 88.02, "beta": 89.12, "gamma": 85.61}, "sites": [["Mg", "1a", -0.0093, -0.0064, 0.0057], ["Al", "1a", 0.0727, 0.0368, 0.6625], ["Al", "1a", 0.7637, 0.7348, 0.1913], ["Si", "1a", 0.1948, 0.4015, 0.5255], ["Si", "1a", 0.2683, 0.2539, 0.189], ["Si", "1a", 0.267, 0.8916, 0.3342], ["Si", "1a", 0.5765, 0.8895, 0.831], ["Si", "1a", 0.7009, 0.5427, 0.6767], ["Si", "1a", 0.765, 0.3877, 0.029], ["O", "1a", 0.0564, 0.8386, 0.2008], ["O", "1a", 0.1326, 0.2325, 0.6097], ["O", "1a", 0.1253, 0.9094, 0.5055], ["O", "1a", 0.2293, 0.3823, 0.3297], ["O", "1a", 0.2721, 0.9643, 0.8332], ["O", "1a", 0.343, 0.071, 0.2556], ["O", "1a", 0.4622, 0.464, 0.593], ["O", "1a", 0.4892, 0.3058, 0.0601], ["O", "1a", 0.5293, 0.7732, 0.3385], ["O", "1a", 0.6112, 0.7278, 0.7257], ["O", "1a", 0.6708, 0.8537, 0.0152], ["O", "1a", 0.7875, 0.4357, 0.8398], ["O", "1a", 0.7772, 0.0251, 0.7731], ["O", "1a", 0.8087, 0.5334, 0.1419], ["O", "1a", 0.9533, 0.5393, 0.5555], ["O", "1a", 0.9974, 0.2367, 0.0783]], "relaxed_in": "r²SCAN", "before_relaxation": {"source": "a calculated one from the Alexandria database", "space_group": "P1", "cell": {"a": 5.133, "b": 8.325, "c": 8.524, "alpha": 89.36, "beta": 89.74, "gamma": 85.59}, "sites": [["Mg", "1a", 0, 0, 0], ["Al", "1a", 0.0753, 0.0285, 0.6576], ["Al", "1a", 0.7711, 0.7483, 0.179], ["Si", "1a", 0.1859, 0.394, 0.5392], ["Si", "1a", 0.2549, 0.2623, 0.2016], ["Si", "1a", 0.2756, 0.9005, 0.3268], ["Si", "1a", 0.5764, 0.8847, 0.8283], ["Si", "1a", 0.6911, 0.5287, 0.6915], ["Si", "1a", 0.7578, 0.3928, 0.037], ["O", "1a", 0.0634, 0.8512, 0.1927], ["O", "1a", 0.1293, 0.2256, 0.6178], ["O", "1a", 0.1408, 0.9102, 0.4965], ["O", "1a", 0.187, 0.3815, 0.3459], ["O", "1a", 0.2722, 0.9629, 0.8283], ["O", "1a", 0.3457, 0.0812, 0.2583], ["O", "1a", 0.4677, 0.4524, 0.5899], ["O", "1a", 0.479, 0.3262, 0.0877], ["O", "1a", 0.5401, 0.7841, 0.3243], ["O", "1a", 0.5927, 0.711, 0.7431], ["O", "1a", 0.676, 0.868, 0.0099], ["O", "1a", 0.7547, 0.4162, 0.8483], ["O", "1a", 0.7772, 0.0101, 0.7579], ["O", "1a", 0.8293, 0.5487, 0.1278], ["O", "1a", 0.9572, 0.5332, 0.5874], ["O", "1a", 0.9908, 0.2415, 0.084]]}}, "values": {"formation_energy_eV_per_atom": -3.034, "energy_above_hull_meV_per_atom": 57, "cohesive_energy_eV_per_atom": 6.33, "band_gap_eV": 5.51, "gap_is_direct": true, "least_direct_gap_eV": 5.51, "density_g_per_cm3": 2.42, "volume_Å3_per_atom": 13.78, "magnetic_order": "none", "dimensions_of_bonding": 3, "is_polar": true, "nearest_neighbours_Å": {"Si–O": 1.57, "Al–O": 1.7, "Mg–O": 2.01}, "neighbours": {"Mg": "5 O at 2.01 to 2.22 Å [1 more O at 2.88 Å]", "Al1 and Al2": "4 O at 1.70 to 1.81 Å [AlO₄, with angles of 90 to 117°]", "Si1, Si2, Si3, Si4, Si5 and Si6": "4 O at 1.57 to 1.69 Å [SiO₄ tetrahedron, angles 100 to 114°]", "O1, O5, O11 and O13": "1 Si at 1.61 to 1.64 Å, 1 Al at 1.76 to 1.81 Å and 1 Mg at 2.01 to 2.22 Å", "O2, O3, O9 and O14": "1 Si at 1.57 to 1.59 Å and 1 Al at 1.70 to 1.71 Å (Si–O–Al 130 to 169°)", "O4, O6, O8, O10 and O12": "2 Si at 1.60 to 1.66 Å (144 to 160° apart)", "O7": "2 Si at 1.60 and 1.61 Å (172° apart)", "O15": "2 Si at 1.62 and 1.63 Å (132° apart)", "O16": "2 Si at 1.69 Å (127° apart) and 1 Mg at 2.10 Å"}, "shortest_distances_of_other_pairs_Å": {"Mg–Si": 2.78, "Mg–Al": 2.87, "Si–Si": 2.97, "Al–Si": 3.0}, "lowest_mixture_of_other_formulas": [{"formula": "Mg2Al4Si5O18", "space_group": "Cccm", "share_of_atoms": 0.58, "formation_energy_eV_per_atom": -3.141, "structure_is_from": "the Materials Project"}, {"formula": "SiO2", "space_group": "P3_221", "share_of_atoms": 0.42, "formation_energy_eV_per_atom": -3.021, "structure_is_from": "the Materials Project"}], "energy_above_that_mixture_meV_per_atom": 57}, "notes_on_the_results": {"notes": ["DFT reaches this structure both by itself and after a learned potential has taken the relaxation's first steps. No distortion of lower symmetry was looked for, except any that an order of spins or orbitals brings, so the crystal may be unstable against one.", "Through its 5 O, Mg shares edges with 2 Al and 1 Si, and corners with 4 Si. Through its 4 O, each Al shares an edge with 1 Mg, and corners with 4 Si. Through its 4 O, each Si shares an edge with 0 to 1 Mg, and corners with 0 to 1 Mg, 0 to 3 Al and 1 to 4 Si (Si–O–Si 127 to 172°).", "Another structure of this formula, one from the Materials Project in space group P1 too but with its atoms arranged differently, lies 13 meV per atom above the crystal.", "No moments survive from a start with parallel spins.", "The band gap is direct, at Γ. The valence bands are as high at the zone-boundary point k = (0, 0, 0.5), to within 0.01 eV. Here k is in the reciprocal axes of the conventional cell."]}, "run_times": {"relaxation_and_ground_state": ["The learned potential PET-MAD, first guess at the structure, which DFT may not use (25 atoms): 14 s on 4 vCPUs (Intel Xeon).", "r²SCAN single point, 3 runs (25 atoms): from 13 s (32 k-points, spin-polarised) to 20 s (128 k-points) on 16 vCPUs (AMD EPYC), summing to 46 s.", "r²SCAN relaxation, 2 runs (25 atoms): 14 s (32 k-points, 5 steps) and 14 s (16 k-points, 8 steps) on 16 vCPUs (AMD EPYC).", "r²SCAN single point with band energies, 2 runs (25 atoms, 32 k-points): 9 s (bands at 14 k-points) and 32 s (bands at 130 k-points) on 16 vCPUs (AMD EPYC).", "Together these used 32 vCPU-minutes."]}}